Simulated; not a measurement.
{"formula": "C12H8Cl2N2O4S", "space_group": "P-1", "property": "Bader charges", "method": {"name": "r²SCAN+rVV10, with Bader's analysis of the density", "program": "our DFT code", "known_error": "In our tests on over 100 crystals, our DFT code's and VASP's mean charges of an element differed by 0.01 e in the median, and by about 0.3 e at most, in perchlorates, where our DFT code's match a calculation with all the electrons."}, "notes": ["Sites are numbered by element in the order of the structure's list, and are given only where an element's atoms differ by 0.05 e or more.", "A Bader charge is not an oxidation state: in a salt it's usually smaller, and in an alloy it also counts how the atoms share the space.", "Our own script averages the atoms' charges, and gives any maximum of the density on a bond between two like atoms of a non-metal or metalloid to those atoms.", "The remaining notes are on the crystal's structure and ground state.", "In a crystal of molecules, the gap in r²SCAN+rVV10 was typically 35 to 45% narrower than by G₀W₀ in our tests."], "values": {"mean_charges_e": {"C": 0.06, "H": 0.16, "O": -0.93, "N": -0.51, "S": 3.2, "Cl": -0.24}, "charges_of_unlike_sites_e": {"C1": 0.01, "C2": -0.01, "C3": 0.01, "C4": -0.15, "C5": 0.03, "C6": 0.24, "C7": 0.04, "C8": 0.05, "C9": 0.38, "C10": 0.06, "C11": 0.06, "C12": 0.04, "H1": 0.11, "H2": 0.12, "H3": 0.08, "H4": 0.11, "H5": 0.13, "H6": 0.09, "H7": 0.13, "H8": 0.5, "O1": -1.38, "O2": -1.38, "O3": -0.48, "O4": -0.48, "N1": 0.39, "N2": -1.41}, "mean_basin_volumes_Å3": {"C": 10.6, "H": 5.8, "O": 16.4, "N": 10.2, "S": 5.5, "Cl": 31.4}}, "structure": {"cell": {"a": 7.993, "b": 8.265, "c": 10.519, "alpha": 76.4, "beta": 90.26, "gamma": 86.92}, "sites": [["C", "2i", 0.0189, 0.2269, 0.2026], ["C", "2i", 0.042, 0.9318, 0.7738], ["C", "2i", 0.0364, 0.9454, 0.1738], ["C", "2i", 0.1606, 0.2633, 0.1271], ["C", "2i", 0.1765, 0.9799, 0.0969], ["C", "2i", 0.2372, 0.1376, 0.0752], ["C", "2i", 0.2894, 0.4371, 0.3997], ["C", "2i", 0.3144, 0.3614, 0.5313], ["C", "2i", 0.4063, 0.3997, 0.3115], ["C", "2i", 0.4514, 0.2527, 0.578], ["C", "2i", 0.4349, 0.7805, 0.5132], ["C", "2i", 0.4558, 0.7107, 0.6459], ["H", "2i", -0.0113, 0.8225, 0.1914], ["H", "2i", 0.045, 0.675, 0.7608], ["H", "2i", 0.152, 0.9595, 0.7145], ["H", "2i", 0.1849, 0.5261, 0.3672], ["H", "2i", 0.2397, 0.8863, 0.0547], ["H", "2i", 0.3664, 0.7385, 0.7158], ["H", "2i", 0.47, 0.1986, 0.6815], ["H", "2i", 0.4985, 0.458, 0.1261], ["O", "2i", 0.0918, 0.5694, 0.1333], ["O", "2i", 0.2746, 0.5155, 0.9553], ["O", "2i", 0.3908, 0.1138, 0.8961], ["O", "2i", 0.5031, 0.2306, 0.0371], ["N", "2i", 0.3875, 0.1647, 0.9963], ["N", "2i", 0.3938, 0.4775, 0.1768], ["S", "2i", 0.2238, 0.4723, 0.0895], ["Cl", "2i", 0.1729, 0.4095, 0.6433], ["Cl", "2i", 0.2597, 0.9117, 0.4586]], "relaxed_in": "r²SCAN+rVV10", "starting_structure": "a measured one from the Crystallography Open Database"}, "ground_state": {"method": "r²SCAN+rVV10", "program": "our DFT code", "energy_above_hull_meV_per_atom": 424, "magnetic_order": "none"}, "notes_on_the_results": {"notes": ["The basins leave out 3% of the cell, where the density is under 0.001 electrons per bohr³.", "The remaining notes are on the crystal's structure and ground state.", "Its volume ends 6% smaller than in the measured structure from which it began. The calculation leaves out thermal and zero-point expansion."]}, "run_times": {"this_property": ["Our DFT code, r²SCAN+rVV10 single point with Bader charges (58 atoms, 72 k-points): 42 s on 16 vCPUs (AMD EPYC)."]}}